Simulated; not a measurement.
{"series": "β-Hydride elimination from OEt in B(OEt)Z2, in the gas", "what_changes": "the ligand Z, which stays", "about": "These values are gathered from the members' own records, and the series may have further members that aren't given here. A pair of members is compared in the methods that have both. The methods disagree on it if two put it in opposite orders, each by more than any stated margin, and it's otherwise too close to tell if one is within that margin. Signs are counted likewise. A percentage is null where the mean size is within the margin. Agreement between methods doesn't show that they're right.", "quantities": [{"quantity": "the reaction's enthalpy at 298 K, in kJ/mol", "methods_and_checks": ["Single points, in Gaussian bases, on PBE0-D3(BJ) structures, with shared vibrational and spin–orbit terms. CCSD(T) is in a triple-zeta basis, with MP2's correction to quadruple zeta. A member may never have been made. The check that follows covers only the members that are marked as within it. On 16 measured enthalpies of reductive elimination (of H2, CH4, SiH4 or a halogen, mostly from groups 13 and 14), ωB97M-V is off by a mean of 11 kJ/mol (3.7%), and passes the marks that were set beforehand."], "members": [{"member": "BH2(OEt) (Z = H)", "ωB97M-V": 217.4, "PBE0-D3(BJ)": 225.6, "r²SCAN-D4": 221.0, "ωB97M(2)": 217.2, "CCSD(T)": 216.3}, {"member": "BMe2(OEt) (Z = Me)", "ωB97M-V": 207.4, "PBE0-D3(BJ)": 212.0, "r²SCAN-D4": 208.5, "ωB97M(2)": 207.7, "CCSD(T)": 208.9}, {"member": "BCl2(OEt) (Z = Cl)", "ωB97M-V": 201.4, "PBE0-D3(BJ)": 206.1, "r²SCAN-D4": 203.0, "ωB97M(2)": 200.2, "CCSD(T)": 200.0}, {"member": "B(OEt)3 (Z = OEt, ethoxo)", "ωB97M-V": 186.8, "PBE0-D3(BJ)": 189.9, "r²SCAN-D4": 187.9, "ωB97M(2)": 184.0, "CCSD(T)": 187.1}], "agreement": {"margin": 4.0, "all methods": {"on_each_member's_sign": {"agree": 4, "disagree": 0}, "on_each_pair's_order": {"agree": 6, "disagree": 0}}, "PBE0-D3(BJ) against ωB97M-V": {"on_each_member's_sign": {"agree": 4, "disagree": 0}, "on_each_pair's_order": {"agree": 6, "disagree": 0}, "mean_difference": 5.15, "mean_absolute_difference_as_percent_of_the_mean_size": 2.5, "mean_absolute_difference_in_changes_between_members_as_percent_of_their_mean_size": 15.7}, "r²SCAN-D4 against ωB97M-V": {"on_each_member's_sign": {"agree": 4, "disagree": 0}, "on_each_pair's_order": {"agree": 6, "disagree": 0}, "mean_difference": 1.85, "mean_absolute_difference_as_percent_of_the_mean_size": 0.9, "mean_absolute_difference_in_changes_between_members_as_percent_of_their_mean_size": 8.2}, "ωB97M(2) against ωB97M-V": {"on_each_member's_sign": {"agree": 4, "disagree": 0}, "on_each_pair's_order": {"agree": 6, "disagree": 0}, "mean_difference": -0.975, "mean_absolute_difference_as_percent_of_the_mean_size": 0.6, "mean_absolute_difference_in_changes_between_members_as_percent_of_their_mean_size": 10.5}, "CCSD(T) against ωB97M-V": {"on_each_member's_sign": {"agree": 4, "disagree": 0}, "on_each_pair's_order": {"agree": 6, "disagree": 0}, "mean_difference": -0.175, "mean_absolute_difference_as_percent_of_the_mean_size": 0.5, "mean_absolute_difference_in_changes_between_members_as_percent_of_their_mean_size": 10.3}}}, {"quantity": "the saddle point's enthalpy over the separate reactants at 298 K, in kJ/mol", "methods_and_checks": ["Single points, in Gaussian bases, on PBE0-D3(BJ) structures, with shared vibrational and spin–orbit terms. CCSD(T) is in a triple-zeta basis, with MP2's correction to quadruple zeta. A member may never have been made. The check that follows covers only the members that are marked as within it. A check on 9 measured activation energies (of β-hydride elimination from alkyls of B, Al and Ga, and of the decay of SiH4, Si2H6 and GeH4) missed its marks, as only 5 gave a saddle in PBE0. With ωB97M-V added for such saddles, 9 of the same cases give one, and ωB97M-V is off by a mean of 10 kJ/mol (6.3%), and most on Si2H6, whose saddle lies under its products. Its changes between like molecules are 83% off, and too few are clear for a verdict."], "members": [{"member": "BH2(OEt) (Z = H)", "note": "In enthalpy the saddle lies below the separate products, so parting those takes more than this barrier.", "ωB97M-V": 201.2, "PBE0-D3(BJ)": 196.4, "r²SCAN-D4": 188.9, "ωB97M(2)": 205.0, "CCSD(T)": 209.3}, {"member": "BMe2(OEt) (Z = Me)", "ωB97M-V": 220.5, "PBE0-D3(BJ)": 219.1, "r²SCAN-D4": 212.3, "ωB97M(2)": 222.2, "CCSD(T)": 224.2}, {"member": "BCl2(OEt) (Z = Cl)", "ωB97M-V": 235.3, "PBE0-D3(BJ)": 230.1, "r²SCAN-D4": 225.9, "ωB97M(2)": 239.5, "CCSD(T)": 243.6}, {"member": "B(OEt)3 (Z = OEt, ethoxo)", "ωB97M-V": 284.7, "PBE0-D3(BJ)": 278.3, "r²SCAN-D4": 270.0, "ωB97M(2)": 288.5, "CCSD(T)": 292.5}], "agreement": {"margin": 4.0, "all methods": {"on_each_member's_sign": {"agree": 4, "disagree": 0}, "on_each_pair's_order": {"agree": 6, "disagree": 0}}, "PBE0-D3(BJ) against ωB97M-V": {"on_each_member's_sign": {"agree": 4, "disagree": 0}, "on_each_pair's_order": {"agree": 6, "disagree": 0}, "mean_difference": -4.45, "mean_absolute_difference_as_percent_of_the_mean_size": 1.9, "mean_absolute_difference_in_changes_between_members_as_percent_of_their_mean_size": 5.8}, "r²SCAN-D4 against ωB97M-V": {"on_each_member's_sign": {"agree": 4, "disagree": 0}, "on_each_pair's_order": {"agree": 6, "disagree": 0}, "mean_difference": -11.1, "mean_absolute_difference_as_percent_of_the_mean_size": 4.7, "mean_absolute_difference_in_changes_between_members_as_percent_of_their_mean_size": 8.4}, "ωB97M(2) against ωB97M-V": {"on_each_member's_sign": {"agree": 4, "disagree": 0}, "on_each_pair's_order": {"agree": 6, "disagree": 0}, "mean_difference": 3.38, "mean_absolute_difference_as_percent_of_the_mean_size": 1.4, "mean_absolute_difference_in_changes_between_members_as_percent_of_their_mean_size": 2.8}, "CCSD(T) against ωB97M-V": {"on_each_member's_sign": {"agree": 4, "disagree": 0}, "on_each_pair's_order": {"agree": 6, "disagree": 0}, "mean_difference": 6.98, "mean_absolute_difference_as_percent_of_the_mean_size": 3.0, "mean_absolute_difference_in_changes_between_members_as_percent_of_their_mean_size": 5.3}}}]}